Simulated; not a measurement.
{"material": "amorphous Hf₄₂Si₃₄Al₂₄ oxide", "nominal_atomic_percent": {"Al": 8.33, "Hf": 14.58, "O": 65.28, "Si": 11.81}, "how_its_cells_were_made": "The learned potential PET-MAD-S 1.6 cooled 6 melts of about 100 atoms (starting temperature 3900 to 4500 K) at 85 to 99 K/ps, with its pressure corrected to DFT's, to 45% of their starting temperature, and then to 300 K in a few ps. VASP, in r²SCAN+rVV10 without spin, then relaxed each glass's atoms and volume at 0 K. Springs kept the hot anions from pairing. So fast a quench leaves more disorder than a real glass has, and the composition may really crystallise or unmix.", "cell": "Number 3 of 6. One cell's values scatter about the glass's.", "atoms_in_the_cell": {"Al": 8, "Hf": 15, "O": 66, "Si": 12}, "structure": {"method": "A learned potential's quench, last relaxed in r²SCAN+rVV10 by our DFT code.", "cubic_cell_side_angstrom": 10.92, "positions_angstrom": {"Al": [[1.58, 6.48, 9.41], [6.42, 6.07, 9.73], [8.41, 2.15, 9.73], [6.31, 5.26, 6.81], [1.92, 1.64, 1.56], [0.29, 4.64, 5.13], [7.28, 7.19, 5.04], [9.76, 1.05, 0.89]], "Hf": [[4.65, 8.7, 10.42], [6.4, 6.92, 1.91], [10.66, 9.38, 8.58], [7.74, 8.45, 8.06], [5.91, 0.8, 8.7], [9.95, 8.88, 5.52], [9.09, 2.34, 6.83], [7.7, 9.86, 0.48], [9.21, 6.41, 0.09], [10.46, 4.01, 2.14], [9.64, 5.61, 7.6], [2.54, 0.44, 9.57], [0.52, 3.38, 9.64], [4.35, 5.66, 4.63], [2.73, 10.21, 6.54]], "O": [[9.52, 5.92, 2.07], [1.39, 2.42, 8.07], [6.09, 10.28, 10.05], [1.53, 3.51, 5.58], [10.03, 4.07, 6.41], [2.4, 1.06, 5.92], [7.36, 5.9, 3.59], [1.84, 2.01, 10.74], [0.15, 7.51, 10.36], [9.93, 7.75, 7.57], [3.29, 1.37, 2.49], [8.3, 7.92, 0.97], [6.91, 10.61, 4.88], [3.43, 10.2, 10.86], [10.44, 9.76, 3.79], [4.57, 3.91, 0.36], [4.82, 6.45, 2.93], [6.11, 7.78, 9.12], [1.03, 5.18, 3.5], [7.9, 1.33, 8.2], [0.33, 5.32, 8.81], [1.92, 7.4, 7.94], [5.58, 1.71, 1.33], [7.94, 8.48, 6.06], [1.45, 3.26, 2.09], [5.47, 4.02, 5.76], [8.81, 9.39, 9.48], [5.82, 8.65, 1.05], [0.36, 6.18, 6.09], [9.28, 7.2, 4.46], [1.01, 8.79, 1.76], [4.36, 1.69, 9.8], [3.93, 10.73, 8.15], [1.39, 10.49, 8.03], [0.62, 0.56, 1.96], [1.21, 8.7, 5.87], [6.48, 10.06, 7.47], [5.48, 2.07, 3.93], [2.75, 5.45, 1.5], [5.72, 6.62, 5.79], [6.68, 8.31, 3.62], [9.53, 2.38, 2.0], [9.24, 3.51, 8.67], [10.73, 1.54, 6.14], [5.1, 10.55, 3.02], [3.52, 4.12, 3.68], [9.75, 10.17, 1.16], [2.57, 5.08, 9.91], [4.49, 9.79, 5.69], [10.21, 1.89, 10.26], [8.33, 6.46, 9.13], [7.23, 5.68, 0.39], [7.94, 5.84, 6.46], [4.8, 6.43, 10.85], [5.95, 5.03, 8.45], [8.18, 0.86, 0.05], [7.62, 2.6, 5.55], [9.76, 10.17, 7.01], [2.87, 6.61, 5.51], [6.61, 2.58, 9.96], [2.56, 7.78, 10.52], [0.89, 9.96, 10.3], [5.56, 1.29, 6.46], [7.56, 10.46, 2.35], [9.66, 4.51, 4.05], [10.45, 4.59, 0.22]], "Si": [[8.98, 5.9, 3.59], [3.67, 5.24, 0.17], [6.55, 9.93, 3.43], [6.03, 2.51, 5.37], [5.28, 2.52, 10.89], [10.92, 9.99, 2.28], [1.29, 2.16, 6.42], [2.31, 4.52, 2.75], [4.85, 1.2, 2.7], [1.63, 7.16, 6.36], [5.84, 10.56, 6.06], [1.25, 8.59, 0.17]]}}, "density": {"method": "The volume that VASP's r²SCAN+rVV10 gave after the learned potential's quench.", "known_error": "It was 4% from the measured density (root mean square) in 45 oxide glasses and dense films.", "g_per_cm3": 5.47}, "thermal_conductivity": {"method": "Calculated by the harmonic theory of Allen and Feldman, in r²SCAN+rVV10 without spin, by our plane-wave PAW DFT code. That relaxed the cell's atoms again at its volume, to 0.003 eV/Å, and found its force constants by perturbation theory, at 500 eV and Γ. They were interpolated to 4×4×4 wavevectors, with the long-ranged forces of the Born charges. A mode's diffusivity sums its couplings to the others by the heat flux, and we gave that sum's delta function a Gaussian's standard deviation of 1.3 meV, which is four spacings of the lower half of the modes. The modes have Bose–Einstein statistics, and the structure is frozen at every temperature. Anharmonicity, the long free paths of sound waves, any electrons' heat and a film's interfaces are left out.", "known_error": "It usually reads low, and it failed its check on films. For about 55 bulk oxide glasses at room temperature, it gave a median 0.8 of the measured value, and 0.65 to 1.1 for eight in ten. About a quarter of those were measured as diffusivities, which we multiplied by our own heat capacities. For 19 oxide and nitride films the median was 0.8 too, but that range was 0.5 to 1.6, and it predicted the changes between one laboratory's films no better than assuming none. In–Zn and In–Ga–Zn oxides read 0.45 to 0.75, and no oxide of Hf or Zr could be checked. Other temperatures are nearly unchecked, and the cold values can be much lower still, as Si₃N₄'s was at 100 K.", "at_300_k_w_per_m_k": 0.685, "along_x_y_and_z_at_300_k_w_per_m_k": [0.693, 0.652, 0.711], "by_temperature_w_per_m_k": {"100 K": 0.331, "150 K": 0.459, "200 K": 0.556, "250 K": 0.63, "300 K": 0.685, "400 K": 0.759, "500 K": 0.804, "600 K": 0.832}}, "dielectric_response": {"method": "Perturbation theory in r²SCAN+rVV10 by our DFT code, on a shifted 2×2×2 mesh, with the ions' part from the harmonic modes at Γ. One soft mode can dominate that part in a cell.", "known_error": "These weren't themselves checked against measurements. In 356 oxide cells both constants were a median 2% above those of a method in VASP, whose static constant erred by about 25% against measured oxides. That one was 1.6 to 1.8 times too high for five of nine films with much La or Zr, and only 0.4 to 0.6 of the four highest measured constants, those of Nb₂O₅, SrTa₂O₆, LaLuO₃ and a bismuth borate.", "electronic_dielectric_constant": 3.15, "static_dielectric_constant": 10.7, "mean_born_charges_e": {"Al": 2.81, "Hf": 4.58, "O": -2.0, "Si": 3.43}}, "run_times": ["r²SCAN+rVV10 relaxation, perturbation theory with a field and Allen–Feldman sums in our DFT code (101 atoms): 630 s on 16 vCPUs (AMD EPYC)."]}